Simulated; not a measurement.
{"material": "amorphous In₆₆Al₂₀Zn₁₄ oxide", "family": "amorphous oxide semiconductors", "design": {"base": "In", "second": "Zn", "second_percent": 14, "third": "Al", "third_percent": 20, "fourth": null, "fourth_percent": 0}, "nominal_atomic_percent": {"Al": 8.23, "In": 27.16, "O": 58.85, "Zn": 5.76}, "method": "One cell of this glass, which learned potentials quenched from the melt and DFT then relaxed. One cell's values scatter about the glass's. Springs kept the hot anions from pairing. So fast a quench leaves more disorder than a real glass has, and the composition may really crystallise or unmix. VASP then calculated the cells in r²SCAN+rVV10 at one k-point, without spin. A cell counts as relaxed if no force is over 0.15 eV/Å. A learned potential proposes how the ions follow a strain or a field, and directions in which it slides are pinned. That can leave one cell's modulus a fifth too high. The moduli are Voigt's averages, an upper bound. Neighbours are counted within 1.32 times the cation's usual distance to its three nearest anions, and their means are over the cations. The mean bond length averages each kind of bond's median. The formation energy is from the elements' crystals and molecules, whose runs had their own cutoff and k-meshes, with no correction. The electrons' responses are plain r²SCAN's. The spectrum is of independent electrons on a finer mesh, with the empty bands raised by HSE06's shift. Tauc's line is fitted where α is 30,000 to 200,000 per cm, and no gap is given where it ends well below the cells' lowest transitions. The index is at 633 nm, from ε∞ in a finite field, with that spectrum's dispersion.", "check_against_measurements": {"summary": "Against measurements on dense films and bulk glasses of oxides and oxynitrides, this method's mean error, and its root-mean-square error in a change, were: density 1% low and 5% (45 cases); Young's modulus 18% low and 21% (29 cases); index 1% high and 3% (34 cases); dielectric constant κ 3% low and 37% (76 cases); Tauc gap 13% low and 23% (31 cases, and 1 with no value). Over amorphous materials of all sorts, they were 1% high and 2% for 50 bond lengths, and 1% high and 13% for 53 coordination numbers. No formation energy or thermal conductivity was compared.", "properties": {"density": {"bar": "met", "least_change_taken_as_resolved": "12%"}, "Young's modulus": {"bar": "missed, with an error in a change of 21% (23% among films), against a bar of 11% and 64% for predicting no change", "least_change_taken_as_resolved": "26%"}, "refractive index": {"bar": "missed, with an error in a change of 4.1% among films, against a bar of 3.5% and 19% for predicting no change", "least_change_taken_as_resolved": "7%"}, "dielectric constant κ": {"bar": "missed, with an error in a change of 37% (45% among films), against a bar of 15% and 90% for predicting no change", "least_change_taken_as_resolved": "57%"}, "mean bond length": {"bar": "missed, with an error in a change of 2.7% among films, against a bar of 2% and 22% for predicting no change", "least_change_taken_as_resolved": "4%"}, "mean coordination number": {"bar": "missed, with an error in a change of 13% (15% among films), against a bar of 10% and 69% for predicting no change", "least_change_taken_as_resolved": "17%"}}}, "atoms_in_the_cell": {"Al": 8, "In": 28, "O": 60, "Zn": 6}, "density_g_per_cm3": 6.08, "youngs_modulus_gpa": 106.067, "mean_coordination": 5.19, "mean_bond_length_angstrom": 2.075, "formation_energy_ev_per_atom": -2.011, "bulk_modulus_gpa": 103.763, "shear_modulus_gpa": 39.886, "failures": [], "structure_from_the_learned_potential": {"cubic_cell_side_angstrom": 10.988, "positions_angstrom": {"Al": [[0.746, 9.476, 0.601], [7.823, 1.842, 8.281], [0.319, 4.997, 10.092], [6.194, 2.791, 5.511], [3.929, 7.05, 8.208], [9.535, 8.386, 2.141], [2.28, 7.38, 5.5], [3.656, 4.566, 6.202]], "In": [[10.661, 5.368, 4.685], [6.437, 4.44, 9.369], [4.267, 9.812, 6.833], [4.635, 6.129, 3.73], [0.433, 3.52, 1.861], [9.844, 8.397, 5.639], [8.442, 0.346, 5.805], [3.558, 9.102, 10.806], [2.985, 1.8, 4.897], [6.26, 9.212, 1.542], [1.829, 6.441, 1.861], [2.725, 4.314, 8.911], [1.452, 1.565, 10.199], [8.272, 2.936, 3.149], [7.683, 6.101, 4.17], [0.209, 0.402, 3.423], [3.553, 3.608, 0.999], [0.381, 2.587, 7.177], [8.888, 7.522, 10.395], [4.602, 1.75, 8.034], [9.137, 5.03, 7.702], [1.167, 10.656, 6.487], [6.547, 9.822, 9.396], [7.091, 7.442, 7.113], [10.034, 10.78, 8.975], [0.793, 7.841, 8.773], [6.144, 1.83, 0.375], [5.622, 6.169, 0.659]], "O": [[5.023, 3.557, 6.772], [6.103, 7.081, 5.166], [3.291, 6.35, 6.618], [10.165, 4.219, 0.326], [6.939, 4.104, 4.523], [7.514, 1.539, 4.423], [7.868, 9.318, 6.069], [10.278, 2.17, 2.949], [0.663, 3.457, 9.165], [3.633, 4.535, 4.494], [6.035, 10.77, 0.17], [4.857, 10.71, 8.609], [4.427, 5.592, 9.076], [2.878, 8.341, 8.9], [8.524, 3.365, 8.965], [9.146, 4.903, 3.155], [4.132, 9.657, 1.86], [10.803, 9.183, 7.47], [7.022, 10.119, 3.194], [2.924, 7.457, 3.836], [10.801, 9.7, 2.091], [2.049, 10.646, 0.133], [3.832, 5.648, 1.768], [7.588, 5.833, 10.892], [4.568, 1.871, 1.703], [7.932, 8.412, 8.807], [7.137, 5.493, 7.803], [10.076, 6.164, 9.251], [8.88, 6.508, 6.054], [0.575, 7.042, 5.509], [10.287, 4.108, 6.262], [1.013, 5.037, 3.159], [5.455, 4.096, 0.221], [1.524, 5.975, 9.069], [2.423, 9.041, 6.061], [10.235, 7.006, 1.217], [6.281, 6.808, 2.56], [4.944, 1.946, 4.538], [7.88, 2.621, 1.139], [2.359, 3.625, 6.923], [10.357, 10.412, 5.08], [2.321, 0.166, 3.496], [8.038, 0.297, 9.143], [9.103, 7.786, 3.722], [1.873, 8.11, 0.72], [5.231, 8.133, 7.712], [9.446, 1.386, 7.31], [0.979, 1.558, 5.364], [6.239, 2.313, 9.285], [4.884, 9.911, 4.858], [6.79, 1.639, 6.828], [0.906, 0.724, 8.268], [8.23, 8.713, 0.997], [5.406, 8.098, 10.813], [3.349, 2.487, 9.708], [1.684, 4.805, 0.397], [1.927, 2.211, 1.279], [10.714, 9.069, 10.177], [3.267, 0.714, 6.688], [10.458, 1.074, 10.642]], "Zn": [[3.404, 9.406, 3.659], [3.191, 0.52, 1.704], [6.567, 8.901, 4.587], [8.977, 5.439, 1.258], [5.835, 0.491, 3.759], [9.254, 2.56, 10.72]]}}, "structure_relaxed_by_dft": {"cubic_cell_side_angstrom": 10.932, "positions_angstrom": {"Al": [[0.78, 9.348, 0.59], [7.742, 1.82, 8.204], [0.264, 5.0, 10.052], [6.136, 2.89, 5.416], [3.974, 7.046, 8.223], [9.445, 8.417, 2.076], [2.3, 7.29, 5.484], [3.554, 4.508, 6.358]], "In": [[10.567, 5.323, 4.683], [6.45, 4.425, 9.343], [4.269, 9.824, 6.72], [4.703, 5.776, 3.898], [0.524, 3.522, 1.804], [9.812, 8.404, 5.567], [8.381, 0.47, 5.665], [3.61, 9.065, 10.762], [2.911, 1.981, 4.828], [6.199, 9.069, 1.58], [2.004, 6.383, 1.946], [2.746, 4.334, 9.223], [1.473, 1.483, 10.182], [8.318, 2.818, 2.826], [7.614, 6.186, 4.081], [0.259, 0.399, 3.352], [3.711, 3.375, 1.153], [0.41, 2.572, 7.244], [8.803, 7.494, 10.322], [4.447, 1.836, 7.942], [9.088, 5.026, 7.646], [1.187, 10.651, 6.395], [6.474, 9.72, 9.243], [7.077, 7.448, 7.016], [9.941, 10.695, 8.912], [0.809, 7.809, 8.681], [6.124, 1.593, 0.185], [5.564, 6.055, 0.712]], "O": [[5.029, 3.602, 6.763], [6.079, 7.192, 5.139], [3.315, 6.311, 6.646], [10.093, 4.21, 0.373], [6.369, 4.437, 4.418], [7.516, 1.911, 4.4], [7.86, 9.364, 6.011], [10.287, 2.14, 2.81], [0.597, 3.395, 9.244], [3.255, 4.318, 4.662], [5.683, 10.507, 0.056], [4.884, 10.766, 8.425], [4.448, 5.594, 9.129], [2.881, 8.313, 8.863], [8.465, 3.35, 8.869], [8.974, 4.815, 3.18], [4.098, 9.465, 1.934], [10.779, 9.148, 7.378], [7.012, 10.264, 3.094], [3.015, 7.247, 3.854], [10.774, 9.639, 2.061], [2.074, 10.549, 0.183], [3.885, 5.359, 1.947], [7.534, 5.793, 10.853], [4.75, 1.616, 1.784], [7.976, 8.425, 8.686], [7.106, 5.532, 7.779], [9.982, 6.126, 9.206], [8.868, 6.459, 5.938], [0.584, 7.013, 5.453], [10.292, 4.082, 6.282], [0.893, 5.078, 3.096], [5.483, 3.982, 0.261], [1.464, 5.922, 8.973], [2.45, 8.99, 5.94], [10.096, 7.021, 1.166], [6.201, 6.872, 2.536], [4.892, 2.003, 4.511], [7.851, 2.406, 0.913], [2.444, 3.513, 7.263], [10.29, 10.42, 4.998], [2.326, 0.143, 3.553], [7.928, 0.347, 9.219], [8.99, 7.845, 3.661], [1.915, 7.993, 0.727], [5.253, 8.166, 7.731], [9.388, 1.313, 7.313], [0.921, 1.66, 5.341], [6.152, 2.325, 9.146], [4.897, 9.962, 4.776], [6.792, 1.693, 6.705], [0.934, 0.684, 8.247], [8.16, 8.796, 0.918], [5.36, 7.919, 10.754], [3.371, 2.414, 9.84], [1.726, 4.8, 0.367], [2.023, 2.151, 1.408], [10.692, 9.004, 10.099], [3.193, 0.755, 6.567], [10.435, 1.001, 10.61]], "Zn": [[3.399, 9.269, 3.738], [3.211, 0.378, 1.776], [6.576, 9.009, 4.514], [8.921, 5.449, 1.292], [5.69, 0.636, 3.516], [9.306, 2.545, 10.526]]}}, "run_times": ["melt and quench on the learned potential PET-MAD-S 1.6 (with VASP's single points, to correct its pressure), 6 runs (100 to 102 atoms): 2,300 to 5,497 s each on 16 vCPUs (AMD EPYC, Intel Xeon).", "r²SCAN+rVV10 relaxation in VASP, 6 runs (100 to 102 atoms): 654 to 9,334 s each on 16 vCPUs (AMD EPYC).", "r²SCAN response to a field in VASP, 4 runs (102 atoms): 2,321 to 3,617 s each on 16 vCPUs (AMD EPYC).", "r²SCAN+rVV10 force constants in VASP, 4 runs (102 atoms): 1,270 to 2,059 s each on 16 vCPUs (AMD EPYC, Intel Xeon).", "r²SCAN+rVV10 elastic constants in VASP, 6 runs (100 to 102 atoms): 2,160 to 4,582 s each on 16 vCPUs (AMD EPYC).", "HSE06 levels in VASP, 4 runs (102 atoms): 201 to 423 s each on 16 vCPUs (AMD EPYC).", "r²SCAN optical spectrum in VASP, 4 runs (102 atoms): 1,403 to 2,314 s each on 16 vCPUs (AMD EPYC, Intel Xeon)."]}